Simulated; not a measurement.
{"formula": "Cs2CrH4F10", "space_group": "P2_1/c", "property": "orbital make-up of the electronic states", "method": {"name": "r²SCAN+U (U = 1 eV on Cr), with Löwdin's projections of the states", "program": "our DFT code", "known_error": "In our tests on eleven compounds of Cr to Ni, VASP's U, which acts on other orbitals than our DFT code's, gave the d states 1 to 9 points more of the valence edge, in one made the lowest empty state another band's, and moved the d states' centre up by up to 0.4 eV and the anion's p down by up to 0.6 in the five where those were compared, while another choice of orbitals often changes a share by 10 to 60% of itself."}, "notes": ["Our DFT code projects the states on free atoms' orbitals, made orthogonal by Löwdin's method, and our own script averages over energy, so counts and shares are approximate.", "A shell's centre is the mean energy of the middle 80% of its filled states, over all its element's atoms, and its marks are the means around their 10% and 90% points. Its count includes its share of the bonds, so a formally empty shell has one too.", "What a shell has below the lowest energy that is counted, as in the 2s bands of N, O and F, is left out, so its count can be short.", "Energies are from the valence-band top, and states are counted down to −12 eV, or −17 for Cs 5p. A shell may have gaps between its marks, so its centre is a mean and needn't be a level. Weight in a distant band can pull a mark far out, and the centre too.", "The U lowers the filled states of the shell that it acts on and raises the empty ones, so these figures depend on its size.", "The shares of the highest filled and the lowest empty state are means over any states that are degenerate with them. Those within 0.3 eV can differ, since a flatter band nearby can outweigh that state.", "The rest of the states lies in shells that aren't named, such as most elements' outer s, or in no orbital, as between the atoms. Most metals' empty p shells aren't projected on, so their neighbours' counts and shares take in part of that weight.", "The empty d shell of Cs isn't projected on, so the other atoms' shares take in part of that weight.", "These states are calculated without spin–orbit coupling, which would split Cs 5p.", "The remaining notes are on the crystal's structure and ground state.", "In our tests on five chlorides and bromides, the gap in r²SCAN with a U was up to 1.5 eV too narrow. We have tested no fluoride, whose gap may be several eV too narrow.", "r²SCAN+U can choose the wrong magnetic order, or give one to a crystal that really has none."], "caution": "The crystal's structure or ground state is in some doubt; see the notes after the results.", "structure": {"cell": {"a": 7.648, "b": 6.957, "c": 10.368, "beta": 115.69}, "sites": [["Cs", "4e", 0.3632, 0.2193, 0.8347], ["Cr", "2a", 0, 0, 0], ["H", "4e", 0.1755, 0.6, 1.0022], ["H", "4e", 0.2221, 0.6996, 0.7661], ["F", "4e", 0.02, 0.7446, 0.4454], ["F", "4e", 0.047, 0.5876, 0.6834], ["F", "4e", 0.2564, 0.0314, 0.0605], ["F", "4e", 0.2779, 0.5072, 0.0378], ["F", "4e", 0.3436, 0.7335, 0.3195]], "relaxed_in": "r²SCAN+U (U = 1 eV on Cr)", "starting_structure": "a calculated one from the Materials Project"}, "values": {"filled_shells": {"Cs 5p": {"electrons_per_atom": 6.0, "centre_eV": -4.84, "lower_mark_eV": -5.3, "upper_mark_eV": -3.4}, "Cr 3d": {"electrons_per_atom": 3.7, "centre_eV": -3.16, "lower_mark_eV": -5.2, "upper_mark_eV": -0.1}, "H 1s": {"electrons_per_atom": 0.3, "centre_eV": -6.36, "lower_mark_eV": -6.7, "upper_mark_eV": -5.4}, "F 2p": {"electrons_per_atom": 5.6, "centre_eV": -2.89, "lower_mark_eV": -5.7, "upper_mark_eV": -1.8}}, "shares_within_0.3_eV_of_the_valence_band_top_percent": {"Cr 3d": 54, "F 2p": 41, "the rest": 4}, "shares_within_0.3_eV_of_the_conduction_band_bottom_percent": {"Cr 3d": 69, "F 2p": 27, "the rest": 4}, "shares_of_the_highest_filled_state_percent": {"Cr 3d": 53, "F 2p": 42, "the rest": 4}, "shares_of_the_lowest_empty_state_percent": {"Cr 3d": 69, "F 2p": 26, "the rest": 4}, "other_spins_edge_below_the_valence_band_top_eV": 1.54, "other_spins_edge_above_the_conduction_band_bottom_eV": 1.46, "top_and_bottom_have_opposite_spins": false}, "ground_state": {"method": "r²SCAN+U", "program": "our DFT code", "energy_above_hull_meV_per_atom": 0, "magnetic_order": "ferromagnetic", "kind_of_order_is_decided_in_this_method": false}, "notes_on_the_results": {"notes": ["The highest energy at which Cs 5p holds most of the states is −4.72 eV, with no empty range between that and the next filled states.", "The remaining notes are on the crystal's structure and ground state.", "The magnetic order is undecided, since the lowest states are too close to rank with confidence.", "The electrons with a U may settle in several states, and this is the lowest that a search found in this cell."]}, "run_times": {"this_property": ["Our DFT code, r²SCAN+U single point with density of states (34 atoms, 48 k-points, 384-point k-mesh for the density of states, spin-polarised): 2.3 min on 16 vCPUs (AMD EPYC)."]}}